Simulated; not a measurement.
{"formula": "Cu3PS4", "space_group": "Pmn2_1", "property": "the gap and the moments in a hybrid functional", "method": {"name": "a hybrid functional, starting from the crystal as relaxed in r²SCAN", "program": "dft", "settings": {"hybrid": "B3LYP"}, "run_in": "B3LYP", "as_run": ["The DFT code calculated the crystal as relaxed in r²SCAN, with no atom moved, in B3LYP, which has 20% exact exchange at every range, with parameters fitted to molecules."], "in_general": "Bands and any moments are made self-consistent in the hybrid from the ground state's magnetic order, with atoms held and without spin–orbit coupling. The less a crystal screens, the more exact exchange it needs. In our tests against 125 nonmagnetic solids' measured gaps, HSE06 was mostly nearer where PBE0 gave under 5 eV, which averaged 0.5 too wide. PBE0 was nearer above. Beyond 6.5 eV both fell short. The DFT code gives the levels and the moments, and our own scripts find the band edges among them."}, "notes": ["The DFT code calculated the crystal as relaxed in r²SCAN, with no atom moved, in B3LYP, which has 20% exact exchange at every range, with parameters fitted to molecules."], "structure": {"cell": {"a": 7.22, "b": 6.291, "c": 6.038}, "sites": [["Cu", "2a", 0, 0.1514, 0], ["Cu", "4b", 0.2471, 0.3248, 0.4924], ["P", "2a", 0, 0.8256, 0.5027], ["S", "2a", 0, 0.1355, 0.6231], ["S", "2a", 0, 0.8213, 0.158], ["S", "4b", 0.2372, 0.668, 0.6183]], "relaxed_in": "r²SCAN", "starting_structure": "a measured one from the Crystallography Open Database"}, "values": {"band_gap_by_B3LYP_in_eV": 2.64}, "notes_on_the_results": {"notes": ["Band gap (B3LYP): 2.64 eV, indirect, from Γ to a point near k = (0, 0, 0.4). The least direct gap is 2.66 eV, at Γ. r²SCAN's own gap is 1.39 eV, from the zone-boundary point k = (0, 0.5, 0) to a point near k = (0, 0, 0.4), and its least direct gap is 1.45 eV. Here k is in the reciprocal axes of the conventional cell."]}, "run_times": {"this_calculation": ["B3LYP single point with band energies (16 atoms, 54 k-points, bands at 6 k-points): 37 s on 16 vCPUs (AMD EPYC)."]}}